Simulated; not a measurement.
{"reaction": "AsHCl2 → AsCl2 + H", "what": "Loss of H from dichloroarsine as a radical, in the gas", "about": "Each species is calculated as one uncharged molecule in vacuum, in its lowest form found, whatever its form in a real solid, liquid or vapour. Molecules are chosen to fill series, and some have never been made.", "series": ["Loss of H from MHCl2 as a radical, in the gas", "Loss of X from AsCl2X as a radical, in the gas", "Loss of H from AsHZ2 as a radical, in the gas"], "method": {"program": "The DFT code, in Gaussian basis sets, with all electrons and scalar relativity (X2C).", "structures": "Shapes, conformers and spins were searched with the learned potential OrbMol-v2. The lowest few of each spin were then relaxed in PBE0-D3(BJ), which also gave the harmonic vibrations. That used x2c-TZVPPall on C and H, and the energies' basis on other atoms.", "energies": "Single points on those structures, each with a search for lower electronic states, in x2c-TZVPPall (quadruple zeta from K on) with added diffuse functions, and with no counterpoise correction. Open shells are unrestricted, and so is a singlet where that lowers it. Each species has the spin that is lowest in ωB97M-V, which is the main method. ωB97M(2) is a double hybrid.", "CCSD(T)": "On restricted Hartree–Fock orbitals, in x2c-TZVPPall, plus MP2's change on going to x2c-QZVPPall with added diffuse functions. Hf to Hg instead have cc-pwCVTZ-PP and cc-pwCVQZ-PP, with core potentials. The valence is correlated, with any shells just under it, and the rest is frozen. It isn't extrapolated to a complete basis.", "thermal_terms": "An ideal gas at 1 bar, of rigid rotors with PBE0-D3(BJ)'s unscaled harmonic vibrations. The entropy of modes under about 100 cm⁻¹ is damped by Grimme's formula. Only one conformer counts, so entropies and free energies of floppy molecules are rough. All the methods share these terms, and the spin–orbit shift.", "charges_and_bond_orders": "Intrinsic charges and spin populations come from the DFT code's own form of intrinsic atomic orbitals, and bond orders are Wiberg–Mayer indices in similar orbitals.", "spin_orbit_coupling": "Only degenerate radicals' first-order lowering is counted, from their PBE0 orbitals, or for a free atom from the DFT code's built-in PBE atom."}, "check_against_measurements": "On 36 measured main-group bond enthalpies (nearly all to H, halogens or alkyls, and none of them to Ga or In), ωB97M-V is off by a mean of 10 kJ/mol (3.1%), and passes the marks that were set beforehand. Its changes between like molecules are 18% off, and 40 of the 40 clear ones have the right sign. The other methods' mean errors are PBE0-D3(BJ) 4.7% on 39, r²SCAN-D4 5.4% on 39, ωB97M(2) 3.3%, CCSD(T) 3.3% on 38. Cases that the two ωB97M functionals were probably fitted to don't count for those.", "check_of_the_search": "Of 139 random reactions that were searched again, with 2.5 times the effort and other random starts, 0 of 263 species and 2 of 32 saddles came out over 4 kJ/mol lower. The largest fall in a barrier was 41 kJ/mol (13%). The reaction enthalpies moved by a mean of 0.1 kJ/mol (0.04%). That leaves out 1 whose repeat hadn't ended.", "products_less_reactants": {"enthalpy_at_298_K_kJ_per_mol": {"ωB97M-V": 271.4, "PBE0-D3(BJ)": 263.6, "r²SCAN-D4": 264.5, "ωB97M(2)": 275.6, "CCSD(T)": 275.2}, "agreement": "The 5 values agree on its sign. They span 12 kJ/mol, or 4% of ωB97M-V's.", "its_parts_kJ_per_mol": {"ωB97M-V electronic energy": 287.6, "spin–orbit shift": 0.0, "PBE0-D3(BJ) zero-point energy": -21.9, "heating to 298 K": 5.6}, "PBE0-D3(BJ)_entropy_at_298_K_J_per_mol_K": 112, "ωB97M-V_Gibbs_energy_at_1_bar_kJ_per_mol": {"298 K": 238, "500 K": 215, "700 K": 191}, "D3(BJ)_dispersion's_part_of_PBE0's_value_kJ_per_mol": 1.8}, "the_broken_bond_in_PBE0-D3(BJ)": {"ligand": "H", "distances_Å": {"As–H": 1.527}, "bond_order": 0.95, "relaxed_force_constant_N_per_m": 271, "ligand's_intrinsic_charge_e": -0.01, "ligand's_Bader_charge_e": -0.25, "electronic_energy_to_part_the_unrelaxed_fragments_kJ_per_mol": 280, "their_relaxation_afterwards_kJ_per_mol": {"the rest": 0, "the ligand": 0}}, "ceilings_on_the_rate": {"method": "A rough ceiling, as no path was searched: the equilibrium constant, times the rate at which the two products would rejoin if every collision of hard spheres 5 Å across did so, and at most kT/h. A barrier to rejoining, a change of spin or the need to line up makes the real rate lower, perhaps by powers of ten. It's the forward rate alone, in the high-pressure limit, so a small molecule at a reactor's pressure can be far slower, and a surface far faster. The rates aren't checked against measurements, and an error of 10 kJ/mol changes one 8-fold at 300 °C. The methods share their entropies, whose error can be tenfold too, and isn't in the spread.", "200 °C": {"log10_of_the_rate_per_s": {"ωB97M-V": -13.5, "PBE0-D3(BJ)": -12.6, "r²SCAN-D4": -12.7, "ωB97M(2)": -13.9, "CCSD(T)": -13.9}, "spread_across_methods_in_powers_of_ten": 1.3, "in_ωB97M-V": {"set_by": "the products' parting", "ΔH_kJ_per_mol": 273, "log10_of_the_prefactor_of_exp(−ΔH/RT)_per_s": 16.7}}, "300 °C": {"log10_of_the_rate_per_s": {"ωB97M-V": -8.2, "PBE0-D3(BJ)": -7.5, "r²SCAN-D4": -7.6, "ωB97M(2)": -8.6, "CCSD(T)": -8.6}, "spread_across_methods_in_powers_of_ten": 1.1, "in_ωB97M-V": {"set_by": "the products' parting", "ΔH_kJ_per_mol": 274, "log10_of_the_prefactor_of_exp(−ΔH/RT)_per_s": 16.7}}, "400 °C": {"log10_of_the_rate_per_s": {"ωB97M-V": -4.6, "PBE0-D3(BJ)": -4.0, "r²SCAN-D4": -4.0, "ωB97M(2)": -4.9, "CCSD(T)": -4.9}, "spread_across_methods_in_powers_of_ten": 0.9, "in_ωB97M-V": {"set_by": "the products' parting", "ΔH_kJ_per_mol": 275, "log10_of_the_prefactor_of_exp(−ΔH/RT)_per_s": 16.8}}}, "species": [{"species": "AsHCl2", "name": "dichloroarsine", "formula": "HAsCl2", "spin": "singlet", "starts_relaxed": {"by the learned potential": 16, "by DFT, until clearly higher": 3}, "in_PBE0-D3(BJ)": {"bonds_to_the_centre": [{"ligand": "H", "count": 1, "distances_Å": {"As–H": 1.527}, "bond_order": 0.95, "relaxed_force_constant_N_per_m": 271, "ligand's_intrinsic_charge_e": -0.01}, {"ligand": "Cl", "count": 2, "distances_Å": {"As–Cl": 2.175}, "bond_order": 0.92, "relaxed_force_constant_N_per_m": 231, "ligand's_intrinsic_charge_e": -0.29}], "angles_degrees": {"Cl–As–Cl": [101], "Cl–As–H": [94]}, "centre's_charge_e": {"intrinsic": 0.59, "Bader": 1.21}, "dipole_moment_D": 1.92, "highest_filled_level_eV": -8.11, "orbital_gap_eV": 6.33, "zero_point_energy_kJ_per_mol": 27.8, "entropy_at_298_K_J_per_mol_K": 304, "strongest_harmonic_infrared_bands_[cm⁻¹,km/mol]": [[397, 87], [414, 27], [745, 5], [774, 7], [2158, 81]], "atoms_Å": "As 0.000 0.000 0.000; H -0.931 -0.303 -1.172; Cl 1.775 0.084 -1.255; Cl -0.559 2.101 0.078"}}, {"species": "AsCl2", "name": "arsenic dichloride", "formula": "AsCl2", "spin": "doublet", "⟨S²⟩_in_ωB97M-V": 0.753, "starts_relaxed": {"by the learned potential": 8, "by DFT, until clearly higher": 3}, "in_PBE0-D3(BJ)": {"bonds_to_the_centre": [{"ligand": "Cl", "count": 2, "distances_Å": {"As–Cl": 2.158}, "bond_order": 1.02, "relaxed_force_constant_N_per_m": 240, "ligand's_intrinsic_charge_e": -0.25}], "angles_degrees": {"Cl–As–Cl": [101]}, "centre's_charge_e": {"intrinsic": 0.51, "Bader": 0.94}, "centre's_intrinsic_spin_population": 0.87, "dipole_moment_D": 1.55, "highest_filled_level_eV": -6.62, "orbital_gap_eV": 3.27, "zero_point_energy_kJ_per_mol": 5.9, "entropy_at_298_K_J_per_mol_K": 300, "strongest_harmonic_infrared_bands_[cm⁻¹,km/mol]": [[161, 1], [402, 94], [425, 27]], "atoms_Å": "As 0.000 0.000 0.000; Cl -0.636 -0.340 2.035; Cl 1.791 -1.202 -0.069"}}, {"species": "H", "name": "hydrogen atom", "formula": "H", "smiles": "[H]", "spin": "doublet", "⟨S²⟩_in_ωB97M-V": 0.75}], "run_times": ["search over shapes, conformers and spins, with the learned potential OrbMol-v2, 2 runs (3 to 4 atoms): 11 to 16 s each on 4 vCPUs (AMD EPYC).", "PBE0-D3(BJ) relaxations and vibrations, in the DFT code, 3 runs (1 to 4 atoms): 4 to 106 s each on 4 vCPUs (AMD EPYC, Intel Xeon).", "single points in four functionals, with PBE0's charges and bond orders, in the DFT code, 3 runs (1 to 4 atoms): 7 to 32 s each on 4 vCPUs (AMD EPYC, Intel Xeon).", "CCSD(T) in a triple-zeta basis, and MP2 in a quadruple-zeta one, in the DFT code (4 atoms): 16 s on 8 vCPUs (AMD EPYC).", "CCSD(T) in a triple-zeta basis, and MP2 in a quadruple-zeta one, in the DFT code, 2 runs (1 to 3 atoms): 2 to 23 s each on 4 vCPUs (AMD EPYC).", "PBE0-D3(BJ) single points of the two unrelaxed fragments, in the DFT code (3 atoms): 6 s on 4 vCPUs (AMD EPYC)."]}